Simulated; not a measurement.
{"formula": "Li2CaRhF8", "space_group": "Cmmm", "property": "refractive index and optical absorption", "method": {"name": "r²SCAN by independent particles, moved to HSE06's gap, without excitons, local fields, phonons or spin–orbit coupling", "program": "dft", "known_error": "We have no test on magnets, and in our tests on 54 other crystals with direct gaps over 1.2 eV, it missed the refractive index measured below the gap by 3% on average."}, "notes": ["The onsets share the error of HSE06's gap. In our one test on a magnet of a 4d or 5d metal HSE06's gap was about 2 eV wider than the measured one, and in 44 magnetic insulators of 3d metals it missed by 0.7 eV on average.", "The remaining notes are on the crystal's structure and ground state.", "r²SCAN can choose the wrong magnetic order, or give one to a crystal that really has none."], "caution": "Some of these results are doubtful; see the notes after them.", "values": {"refractive_index_at_long_wavelengths": 1.59, "electronic_permittivity": 2.53, "refractive_index_at_589_nm": 1.62, "refractive_index_at_589_nm_by_polarisation": {"along a": 1.56, "along b": 1.7, "along c": 1.6}, "birefringence_at_long_wavelengths": 0.12, "birefringence_at_589_nm": 0.143, "abbe_number": null, "onset_of_direct_absorption_at_1_per_μm_eV": 3.12, "onset_above_band_gap_eV": 0.79, "onset_of_direct_absorption_at_10_per_μm_eV": 4.8, "direct_absorption_at_589_nm_per_μm": 0, "efficiency_of_an_ideal_solar_cell_0.5_μm_thick_by_direct_absorption_percent": 1.9}, "structure": {"cell": {"a": 6.438, "b": 6.843, "c": 6.671}, "sites": [["Li", "4k", 0, 0, 0.2142], ["Ca", "2b", 0.5, 0, 0], ["Rh", "2c", 0.5, 0, 0.5], ["F", "4i", 0, 0.1837, 0], ["F", "4j", 0, 0.2246, 0.5], ["F", "8o", 0.2966, 0, 0.2854]], "relaxed_in": "r²SCAN", "starting_structure": "a calculated one from the Alexandria database"}, "ground_state": {"method": "r²SCAN", "program": "dft", "energy_above_hull_meV_per_atom": 76, "magnetic_order": "antiferromagnetic", "kind_of_order_is_decided_in_this_method": false}, "notes_on_the_results": {"notes": ["Every transition is moved up by 1.83 eV, which makes the least direct gap 2.36 eV, as in HSE06. The band gap in HSE06 is 2.33 eV, and without phonons nothing is absorbed between the two.", "The transition across r²SCAN's least direct gap is forbidden or nearly so: its Kane energy 2|p|²/m is under 0.01 eV. No transition at that point up to 3.0 eV higher has a mean Kane energy of 1 eV.", "Direct absorption that is under 1 per μm, but can still matter in a thick piece, begins at the least direct gap of 2.36 eV.", "Some polarisation reaches 1 per μm at 3.12 eV, and each has done so by 4.04 eV. But they don't all reach it at once until 4.19 eV. By axis, it is first reached at 3.12 eV along a, 3.12 eV along b and 4.03 eV along c.", "Up to 9 eV, the mean ε₂, smoothed by 0.1 eV, has 5 peaks, of which the lowest in energy and the most prominent are 0.17 at 3.4 eV, 2.9 at 4.9 eV, 0.81 at 6.2 eV and 3.0 at 8.1 eV.", "The mean index rises by 0.0274 from 656 to 486 nm, for an Abbe number of 22.7, which doesn't count, since the crystal absorbs at or near those wavelengths.", "Sunlight (AM1.5G) offers 8.5 mA/cm² above the band gap of 2.33 eV, of which a film 500 nm thick on a mirror, with no reflection at its front, absorbs 1.0. With only the radiative loss of a perfect absorber with that gap, a film's efficiency would be 1.9%. That is as uncertain as the absorption near the edge.", "The shift exceeds the gap that it corrects, so the strength of the absorption near the edge is uncertain. Where that absorption is strong, the index is uncertain too, even at long wavelengths. In a magnet one shift for all transitions is crude, and those within an ion's own shell, which colour many such crystals, are missing.", "The remaining notes are on the crystal's structure and ground state.", "The magnetic order is undecided, since the lowest states are too close to rank with confidence.", "The gap depends on the order: in r²SCAN and on the same k-points, another state, with a net moment of 1.0 μB per formula unit, has a gap that is 0.12 eV narrower.", "Without a U, the gap in r²SCAN of a compound with moments on an open d shell can be several times too narrow.", "The ground state leaves out spin–orbit coupling, which is strong on Rh, and can change or remove the moments, and with them the order and any gap."]}, "run_times": {"this_property": ["HSE06 single point with band energies (24 atoms, 32 k-points, bands at 3 k-points, spin-polarised): 29 s on 16 vCPUs (AMD EPYC).", "r²SCAN single point with independent-particle optics (24 atoms, 128 k-points, 176 bands, k·p interpolation between the k-points, spin-polarised): 27 s on 16 vCPUs (AMD EPYC).", "r²SCAN single point with independent-particle optics (24 atoms, 128 k-points, 1 k-point for the optics, 51 empty bands, spin-polarised): 18 s on 16 vCPUs (AMD EPYC).", "Together these used 20 vCPU-minutes."]}}